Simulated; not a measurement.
{"material": "amorphous SiO₂/largely crystalline HfO₂ with an oxide layer of 50% P and 50% W", "family": "dipole layers between amorphous silica and largely crystalline hafnia", "design": {"dopant": "W", "codopant": "P", "share": 50}, "added_cations_1e14_per_cm2": {"P": 3.63, "W": 3.63}, "method": "Learned potentials made this structure. NEP89 quenched the two films, and PET-MAD relaxed them, and then, with every mass set to 25 u, melted the middle of the stack at 5000 K, held it at 3200 K for 4.5 ps, cooled it to 1400 K in 9 ps and then to 100 K, and relaxed it. r²SCAN at 500 eV (PAW, Γ point, dipole correction) then relaxed it for up to 12 steps, towards 0.12 eV/Å. Atoms tagged 0 stayed where the potentials put them, and those tagged 2 moved as one body. The undoped stacks' and crystalline oxides' values were calculated beforehand in the DFT code, with the same PAW files. A threshold shift is the vacuum step of a blank, which is the same stack with a layer of HfO₂, less this stack's. In trials with P alone, no chain of bonds joined the silica to the hafnia in 3 of 16 cells. The shift of such a cell is that of two separate faces with the oxide between them, and not of a bonded gate stack.", "check_against_measurements": "This method missed its check: for six elements, differences between mean shifts were 0.32 V off, where 0.25 was allowed and predicting no change gives 0.44. That supports a large change's direction, and not its size. The other quantities are unchecked. No measured shift was compared for P. No measured shift was compared for W.", "limits": "There is no silicon channel, gate metal or fixed charge, and the layer was put at the interface by hand. The potentials have no explicit long-range electrostatics. PET-MAD's energies favour large dipoles more than r²SCAN's do, so it probably exaggerates differences between layers. The slab's free faces can set its gap. The melt's height is fixed by an assumed volume for each oxide, which the added thickness mostly repeats.", "note": "This is one small glass. Its step scatters from glass to glass by 0.6 to 1.2 V, depending on the layer, so only the mean of many is a prediction. A state's shares are as the DFT code divides it among the atoms, and another division would give other shares.", "zero_of_the_shifts": "The blank only adds HfO₂ to HfO₂, which should shift nothing, yet its vacuum step lies 0.26 ± 0.05 V from that of the stack with no layer, for an unknown cause. So the zero of these shifts is unsure by about that much, and those from the blank were mostly more negative than the measured ones.", "threshold_shift_of_all_cells_V": {"mean": -0.335, "standard_error": 0.097, "cells": 124, "mean_from_the_stack_with_no_layer": -0.058}, "r2SCAN": {"vacuum_step_hafnia_less_silica_eV": -1.303, "slab_gap_eV": 2.873, "highest_filled_state_shares": {"Si": 0.0, "O": 0.95, "Hf": 0.05, "W": 0.0, "P": 0.0}, "lowest_empty_state_shares": {"Si": 0.0, "O": 0.37, "Hf": 0.05, "W": 0.57, "P": 0.01}, "threshold_shift_V": -0.614, "largest_force_left_eV_per_angstrom": 0.119, "dopants": {"P": {"effective_coordination_number": 3.97, "oxygen_bond_angstrom": 1.537, "share_of_its_oxygens_on_Si": 0.12, "share_of_its_oxygens_on_Hf": 0.81}, "W": {"effective_coordination_number": 4.04, "oxygen_bond_angstrom": 1.787, "share_of_its_oxygens_on_Si": 0.0, "share_of_its_oxygens_on_Hf": 0.71}}, "Si_O_Si_bridges": 47, "oxygens_on_one_Si": 2, "O_O_bonds": 0}, "structure_from_the_learned_potentials": {"cell_angstrom": [10.5, 10.5, 30.0], "elements": "Si Si O O Si O Si O O O O O Si O O O Si O O O O Si O O Si O O O O O Si O O O O O O Si O O Si O O O Si O O O O O O Si O Si O O O Si O Si Si O Si Si Si Si Si O Si O Si O O O O Hf O Hf O O Hf O O Hf Hf Hf O Hf Hf O Hf O O O O O O O O Hf Hf O O O Hf Hf O Hf O O O O O Hf O O Hf Hf O O O Hf O O O O O Hf O O O Hf Hf O O O O Hf Hf Hf O O O O O O O O O W O P O O O P O O W O O O P W O W O O O O O O P O", "tags": "111011001010100101001111001110011000111011100111001000000111101000000110222122221111121121111222212122212212221121122211112111211122212211212121111111111111111111111111111111", "positions_angstrom": [[9.723, 7.509, 11.393], [9.898, 4.565, 11.091], [9.48, 7.606, 9.774], [8.092, 8.083, 7.489], [0.201, 2.854, 8.814], [8.285, 7.807, 12.13], [3.524, 4.917, 7.515], [3.116, 3.634, 6.57], [1.631, 9.804, 9.967], [4.098, 6.416, 5.023], [4.036, 2.973, 11.022], [0.769, 2.7, 5.594], [1.356, 9.797, 11.599], [2.774, 8.664, 5.993], [2.64, 6.227, 7.156], [7.683, 1.45, 9.405], [5.498, 5.743, 5.655], [0.188, 4.254, 9.676], [1.29, 6.825, 5.067], [4.812, 10.078, 5.587], [3.779, 8.368, 10.2], [4.418, 4.388, 10.346], [10.313, 6.015, 11.696], [3.874, 0.394, 10.47], [6.309, 0.128, 5.781], [5.06, 5.32, 7.162], [5.493, 8.398, 12.172], [3.201, 7.174, 12.669], [3.422, 4.678, 9.112], [6.863, 2.955, 7.224], [2.055, 2.389, 6.55], [5.177, 2.001, 8.969], [2.788, 9.515, 12.343], [10.346, 6.828, 7.408], [1.585, 2.335, 8.108], [8.13, 5.674, 8.502], [1.282, 1.447, 20.447], [7.449, 0.699, 10.838], [6.095, 1.366, 11.435], [6.619, 6.899, 5.599], [10.139, 1.696, 11.492], [10.328, 1.712, 9.88], [6.704, 6.93, 10.334], [3.594, 10.123, 8.022], [2.75, 7.057, 5.762], [8.28, 4.699, 10.879], [5.942, 4.525, 9.821], [7.199, 9.614, 10.602], [6.418, 1.572, 5.022], [9.166, 7.465, 5.167], [8.701, 1.003, 11.802], [3.431, 10.082, 6.416], [10.021, 4.987, 5.657], [7.791, 7.989, 5.882], [2.642, 0.963, 6.052], [6.151, 4.342, 5.048], [6.517, 0.387, 7.366], [3.894, 8.403, 11.851], [0.288, 8.613, 11.881], [3.2, 9.764, 9.545], [4.803, 1.664, 10.515], [9.66, 3.036, 7.577], [7.256, 5.462, 9.878], [9.029, 7.041, 8.329], [10.364, 6.546, 5.797], [6.956, 3.012, 5.591], [6.589, 1.735, 8.252], [8.534, 3.008, 5.195], [9.867, 3.431, 6.002], [10.172, 3.242, 12.017], [6.898, 8.195, 11.344], [7.341, 9.453, 5.329], [6.057, 7.349, 24.972], [8.45, 9.098, 22.965], [3.25, 0.348, 24.919], [5.178, 2.68, 17.466], [5.728, 2.099, 23.161], [9.867, 0.345, 23.45], [6.057, 0.35, 24.972], [3.2, 9.1, 22.962], [2.381, 4.913, 15.35], [1.781, 1.25, 16.777], [4.641, 3.818, 21.333], [3.22, 2.282, 20.745], [1.345, 5.28, 21.083], [7.201, 9.098, 24.549], [8.519, 10.467, 16.23], [7.631, 2.257, 20.721], [4.615, 7.349, 23.445], [2.151, 2.867, 14.858], [10.405, 0.471, 16.786], [2.263, 3.884, 20.223], [1.574, 6.813, 14.996], [5.728, 5.598, 23.16], [3.199, 2.1, 22.963], [0.808, 0.346, 24.975], [3.199, 5.602, 22.963], [3.353, 6.093, 16.842], [8.498, 3.85, 24.924], [8.794, 5.621, 20.454], [1.953, 5.596, 24.55], [6.057, 3.85, 24.974], [0.478, 9.098, 23.162], [5.432, 4.656, 17.173], [7.202, 5.598, 24.55], [1.953, 2.097, 24.55], [6.827, 9.061, 19.095], [7.202, 2.098, 24.55], [0.807, 3.847, 24.978], [3.248, 3.849, 24.918], [7.207, 7.061, 21.142], [2.12, 7.065, 20.637], [8.449, 2.1, 22.966], [5.63, 5.62, 20.771], [4.431, 5.766, 19.127], [3.249, 7.349, 24.921], [9.865, 7.346, 23.45], [4.616, 3.85, 23.446], [4.617, 7.268, 21.402], [10.008, 4.243, 21.388], [6.531, 2.15, 19.071], [3.266, 8.802, 20.847], [0.477, 5.597, 23.163], [9.764, 7.452, 21.372], [7.265, 4.243, 20.916], [1.49, 9.421, 20.376], [0.477, 2.097, 23.165], [5.452, 0.17, 19.467], [8.947, 7.946, 19.162], [4.077, 1.776, 19.0], [0.809, 7.347, 24.975], [1.954, 9.096, 24.549], [9.865, 3.846, 23.451], [7.029, 0.262, 20.919], [8.498, 7.349, 24.925], [8.499, 0.347, 24.923], [4.26, 0.36, 21.262], [8.062, 8.835, 20.911], [4.617, 0.35, 23.447], [0.536, 7.923, 19.579], [5.728, 9.1, 23.159], [1.329, 8.072, 17.731], [8.449, 5.601, 22.965], [0.661, 4.816, 16.503], [3.392, 8.906, 15.816], [4.201, 9.199, 19.21], [0.779, 0.726, 12.106], [7.157, 5.963, 18.956], [2.144, 4.93, 13.141], [7.279, 7.564, 18.081], [3.111, 3.465, 16.979], [3.448, 5.665, 12.933], [10.371, 0.062, 18.759], [9.013, 4.369, 18.59], [8.403, 4.788, 15.869], [2.755, 2.208, 16.098], [0.195, 5.893, 19.574], [9.399, 2.007, 19.873], [6.826, 0.543, 15.927], [4.149, 1.599, 15.951], [4.278, 5.358, 11.645], [0.647, 9.588, 15.505], [4.646, 5.906, 17.615], [9.554, 4.105, 16.92], [8.133, 7.676, 16.614], [1.822, 8.278, 15.996], [9.739, 2.316, 16.555], [6.282, 10.453, 14.423], [5.534, 7.172, 17.357], [9.759, 0.002, 21.206], [4.183, 5.453, 14.252], [6.724, 2.338, 16.081], [10.434, 0.875, 20.104], [5.776, 0.164, 17.347]]}, "structure_after_r2SCAN": {"cell_angstrom": [10.5, 10.5, 30.0], "elements": "Si Si O O Si O Si O O O O O Si O O O Si O O O O Si O O Si O O O O O Si O O O O O O Si O O Si O O O Si O O O O O O Si O Si O O O Si O Si Si O Si Si Si Si Si O Si O Si O O O O Hf O Hf O O Hf O O Hf Hf Hf O Hf Hf O Hf O O O O O O O O Hf Hf O O O Hf Hf O Hf O O O O O Hf O O Hf Hf O O O Hf O O O O O Hf O O O Hf Hf O O O O Hf Hf Hf O O O O O O O O O W O P O O O P O O W O O O P W O W O O O O O O P O", "tags": "111011001010100101001111001110011000111011100111001000000111101000000110222122221111121121111222212122212212221121122211112111211122212211212121111111111111111111111111111111", "positions_angstrom": [[9.725, 7.476, 11.399], [9.898, 4.533, 11.095], [9.485, 7.586, 9.781], [8.092, 8.083, 7.489], [0.199, 2.84, 8.812], [8.289, 7.782, 12.131], [3.524, 4.917, 7.515], [3.116, 3.634, 6.57], [1.612, 9.759, 9.966], [4.098, 6.416, 5.023], [4.1, 3.001, 11.042], [0.769, 2.7, 5.594], [1.351, 9.76, 11.597], [2.774, 8.664, 5.993], [2.64, 6.227, 7.156], [7.68, 1.438, 9.404], [5.498, 5.743, 5.655], [0.194, 4.231, 9.684], [1.29, 6.825, 5.067], [4.812, 10.078, 5.587], [3.817, 8.406, 10.176], [4.478, 4.37, 10.284], [10.312, 5.981, 11.703], [3.775, 0.454, 10.47], [6.309, 0.128, 5.781], [5.06, 5.32, 7.162], [5.5, 8.367, 12.159], [3.21, 7.127, 12.582], [3.425, 4.649, 9.1], [6.863, 2.955, 7.224], [2.055, 2.389, 6.55], [5.173, 1.98, 8.97], [2.788, 9.483, 12.338], [10.346, 6.828, 7.408], [1.585, 2.335, 8.108], [8.13, 5.674, 8.502], [1.483, 1.207, 20.132], [7.44, 0.656, 10.819], [6.077, 1.294, 11.42], [6.619, 6.899, 5.599], [10.133, 1.661, 11.478], [10.333, 1.686, 9.87], [6.71, 6.895, 10.337], [3.594, 10.123, 8.022], [2.75, 7.057, 5.762], [8.286, 4.67, 10.87], [5.987, 4.473, 9.73], [7.208, 9.571, 10.575], [6.418, 1.572, 5.022], [9.166, 7.465, 5.167], [8.696, 0.965, 11.778], [3.431, 10.082, 6.416], [10.021, 4.987, 5.657], [7.791, 7.989, 5.882], [2.642, 0.963, 6.052], [6.151, 4.342, 5.048], [6.517, 0.387, 7.366], [3.909, 8.389, 11.825], [0.295, 8.573, 11.892], [3.182, 9.781, 9.54], [4.792, 1.657, 10.518], [9.66, 3.036, 7.577], [7.27, 5.437, 9.867], [9.029, 7.041, 8.329], [10.364, 6.546, 5.797], [6.956, 3.012, 5.591], [6.589, 1.735, 8.252], [8.534, 3.008, 5.195], [9.867, 3.431, 6.002], [10.156, 3.203, 12.015], [6.906, 8.164, 11.341], [7.341, 9.453, 5.329], [6.297, 7.09, 24.655], [8.689, 8.839, 22.648], [3.489, 0.089, 24.603], [5.336, 2.413, 17.147], [5.968, 1.84, 22.844], [10.106, 0.086, 23.134], [6.296, 0.09, 24.656], [3.44, 8.84, 22.646], [2.504, 4.726, 15.15], [1.911, 1.044, 16.464], [4.888, 3.534, 21.014], [3.436, 2.022, 20.438], [1.568, 5.03, 20.76], [7.441, 8.839, 24.233], [8.644, 10.211, 15.989], [7.807, 2.012, 20.407], [4.855, 7.089, 23.129], [2.281, 2.697, 14.583], [10.534, 0.27, 16.467], [2.504, 3.634, 19.927], [1.67, 6.601, 14.786], [5.968, 5.339, 22.843], [3.439, 1.84, 22.646], [1.047, 0.086, 24.659], [3.439, 5.342, 22.647], [3.52, 5.844, 16.622], [8.737, 3.59, 24.608], [9.023, 5.376, 20.151], [2.192, 5.336, 24.234], [6.296, 3.59, 24.657], [0.717, 8.838, 22.846], [5.598, 4.391, 16.88], [7.442, 5.338, 24.234], [2.192, 1.837, 24.234], [7.067, 8.848, 18.734], [7.441, 1.838, 24.234], [1.047, 3.587, 24.662], [3.488, 3.589, 24.602], [7.444, 6.822, 20.846], [2.324, 6.834, 20.342], [8.689, 1.84, 22.649], [5.867, 5.368, 20.468], [4.656, 5.526, 18.847], [3.489, 7.09, 24.605], [10.105, 7.087, 23.134], [4.856, 3.59, 23.13], [4.85, 7.01, 21.092], [10.255, 4.0, 21.075], [6.725, 1.91, 18.747], [3.486, 8.546, 20.533], [0.717, 5.337, 22.847], [10.002, 7.209, 21.061], [7.502, 3.996, 20.624], [1.739, 9.201, 20.009], [0.716, 1.838, 22.849], [5.653, -0.092, 19.145], [9.146, 7.661, 18.867], [4.27, 1.508, 18.689], [1.049, 7.087, 24.658], [2.194, 8.836, 24.233], [10.105, 3.587, 23.135], [7.23, 0.014, 20.606], [8.738, 7.09, 24.608], [8.738, 0.088, 24.606], [4.477, 0.099, 20.94], [8.269, 8.592, 20.601], [4.856, 0.091, 23.131], [0.744, 7.682, 19.292], [5.967, 8.84, 22.843], [1.476, 7.907, 17.412], [8.689, 5.341, 22.649], [0.766, 4.607, 16.235], [3.527, 8.683, 15.489], [4.446, 8.913, 18.903], [0.77, 0.69, 12.104], [7.36, 5.716, 18.67], [2.291, 4.806, 12.933], [7.485, 7.308, 17.77], [3.258, 3.224, 16.715], [3.549, 5.627, 12.792], [10.553, -0.151, 18.426], [9.202, 4.087, 18.32], [8.487, 4.588, 15.628], [2.891, 2.002, 15.796], [0.423, 5.645, 19.251], [9.593, 1.751, 19.609], [6.975, 0.309, 15.612], [4.271, 1.383, 15.612], [4.405, 5.426, 11.51], [0.764, 9.428, 15.143], [4.842, 5.653, 17.333], [9.667, 3.872, 16.624], [8.376, 7.388, 16.323], [1.93, 8.126, 15.677], [9.835, 2.091, 16.217], [6.477, 10.219, 14.09], [5.749, 6.896, 17.038], [9.991, -0.288, 20.876], [4.308, 5.389, 14.085], [6.869, 2.102, 15.74], [10.641, 0.622, 19.789], [5.887, -0.05, 17.009]]}, "run_times": ["melt and quench of 2 cells with the learned potential PET-MAD, 64 runs (174 atoms): 2,220 to 6,675 s each on 4 vCPUs (AMD EPYC, Intel Xeon).", "r²SCAN relaxation, 128 runs (174 atoms): 137 to 687 s each on 16 vCPUs (AMD EPYC, Intel Xeon).", "HSE06 single point, 4 runs (174 atoms): 412 to 804 s each on 16 vCPUs (AMD EPYC, Intel Xeon)."]}